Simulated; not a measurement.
{"formula": "Nb8Ni2PdSb4", "space_group": "I-42m", "property": "Bader charges", "method": {"name": "r²SCAN, with Bader's analysis of the density", "program": "our DFT code", "known_error": "In our tests on over 100 crystals, our DFT code's and VASP's mean charges of an element differed by 0.01 e in the median, and by about 0.3 e at most, in perchlorates, where our DFT code's match a calculation with all the electrons."}, "notes": ["A Bader charge is not an oxidation state: in a salt it's usually smaller, and in an alloy it also counts how the atoms share the space.", "Our own script averages the atoms' charges, and gives any maximum of the density on a bond between two like atoms of a non-metal or metalloid to those atoms.", "Electrons between the atoms, as in an electride, count as an atom's unless the density has a maximum there.", "The values leave out spin–orbit coupling."], "structure": {"cell": {"a": 10.529, "c": 4.898}, "sites": [["Nb", "16j", 0.0797, 0.2939, 0.2412], ["Ni", "4c", 0, 0.5, 0], ["Pd", "2a", 0, 0, 0], ["Sb", "8i", 0.1511, 0.1511, 0.7229]], "relaxed_in": "r²SCAN", "starting_structure": "a calculated one, made by putting other elements into a structure from the Materials Project or the Crystallography Open Database and relaxing it with the learned potential PET-OMat"}, "values": {"mean_charges_e": {"Nb": 0.75, "Ni": -1.03, "Pd": -0.53, "Sb": -0.85}, "mean_basin_volumes_Å3": {"Nb": 15.9, "Ni": 13.8, "Pd": 20.2, "Sb": 24.2}}, "ground_state": {"method": "r²SCAN", "program": "our DFT code", "energy_above_hull_meV_per_atom": 33, "magnetic_order": "none"}, "run_times": {"this_property": ["Our DFT code, r²SCAN single point with Bader charges (15 atoms, 320 k-points): 87 s on 4 vCPUs (Intel Xeon)."]}}